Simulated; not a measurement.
{"property": "core-level binding energies and their shifts (XPS)", "surface": "hydroxylated monoclinic HfO₂(-111), with 2.3 terminal OH and 2.3 bridging OH per nm²", "species": "What this step leaves on the surface.", "step": "Co-reactant's ligand exchange, on hydroxylated monoclinic HfO₂(-111), with 2.3 terminal OH and 2.3 bridging OH per nm²: first GaEt₃ binds at O–H and loses Et as C₂H₆; and in this step H₂O replaces the grafted group's Et with OH, releasing C₂H₆", "equation": "O–GaEt₂* + H₂O → O–GaEt(OH)* + C₂H₆", "notation": "A star marks what is bound to the surface. The atoms before a grafted atom count the surface's hydrogens that its ligands have taken, and it may be bonded to more. Et is ethyl.", "molecules": ["GaEt₃, triethylgallium (TEGa)", "H₂O, water", "C₂H₆, ethane"], "structure_from": "r²SCAN+rVV10 in our DFT code relaxed it, after a search with a learned potential. In that functional the step's energy is -1.64 eV, where a negative one is downhill. That doesn't show that the step occurs, and the product may have lower forms.", "series": ["Core levels after a step on several surfaces: first GaEt₃ binds at X–H and loses Et as C₂H₆; and in this step H₂O replaces the grafted group's Et with OH, releasing C₂H₆, changing the surface", "Core levels after a step on hydroxylated monoclinic HfO₂(-111), with 2.3 terminal OH and 2.3 bridging OH per nm²: first MEt₃ binds at O–H and loses Et as C₂H₆; and in this step H₂O replaces the grafted group's Et with OH, releasing C₂H₆, changing the central atom M", "Core levels after a step on hydroxylated monoclinic HfO₂(-111), with 2.3 terminal OH and 2.3 bridging OH per nm²: first GaL₃ binds at O–H and loses L as HL; and in this step H₂O replaces the grafted group's L with OH, releasing HL, changing the ligand L"], "slab": "The slab was cut from the bulk crystal, with 3 trilayers, of which the lowest is held. Water was split on it, at places that were sought with the learned potential PET-MAD and ranked in r²SCAN+rVV10. Its back has the same ending, which is held too. Here its cell has 79 O, 36 Hf, 17 H, Ga and 2 C in all, on 1.31 nm², which makes 0.76 of the added species per nm². A terminal OH can lean over to bridge two Hf at almost no change of energy, so an adsorbate can move it. On the like face of ZrO₂ every OH is bridging.", "definition": "A binding energy is the energy that takes one electron out of that atom's core shell, with the other electrons relaxed and the nuclei held, as in the main line of an X-ray photoelectron spectrum (XPS). It counts from the clean face's vacuum level, with the substrate's own lines held where they are on the clean face, as spectra are aligned in practice. A measured spectrum counts from the sample's Fermi level, and so lies several eV lower, so it's the distances between the lines here, the substrate's included, that compare with one. A shift is this line less the other, so that a positive one is a higher binding energy. Its initial-state part is the change in the depth of the shell's Kohn–Sham level without a hole, and its final-state part is the rest, which is negative where the hole is better screened. Satellites, multiplets and vibrations are left out.", "method": "Plane-wave PAW DFT in VASP 6.6.1, in r²SCAN, HSE06 and PBEsol, all on that one structure, with a cutoff of 450 eV, real-space projectors, Gaussian smearing of 0.05 eV, the Γ point, and the Coulomb kernel cut off across the vacuum. The PAW files are O, Hf_sv_GW, H, Ga_d and C. Each energy is the difference of two self-consistent total energies, with and without the hole (ΔSCF). The hole is spherical and has no spin, and the rest of the core is frozen. The runs have no spin. The electron leaves the slab. Our own classical correction turns the thin slab, with a hole in every cell, into a thick solid with one hole. It treats the hole as a charge in a layered dielectric (after Komsa and Pasquarello, Phys. Rev. Lett. 110, 095505, 2013), whose permittivity is the slab's own answer to a field in r²SCAN. With a hole the bands' fillings are held, with few or no empty bands, so VASP's warnings of too few bands and of their order are expected. The energy is minimised until a step gains under 3 meV, or for at most 16 steps (twice, if those still gain over 30), in PBEsol from the ground state's orbitals, and then in each other functional from the last one's. That aims at the state which grows out of the ground state, though where the hole pulls an empty level down, electrons can drift into it. Charges are Bader's, from critic2, and count the hole's own. They're only a rough guide to a shift, since a hole makes its atom's basin swell, and the border between two atoms of one element moves easily. So a species' gain of Bader electrons overstates what the hole draws from the slab, most of all where its atom is bonded to the surface. A bond here is a distance within about 0.4 Å of the sum of two covalent radii.", "scale": "The calculation gives only differences, so each functional is made to match one measured line of each element, which no shift depends on: Ga 2p3/2 at 1116.4 eV from the Fermi level in gallium (as given by the X-Ray Data Booklet), with HSE06 made to match r²SCAN on GaMe3 gas instead; O 1s at 539.9 eV in H2O gas (as given by Ozaki et al., 2016); C 1s at 290.84 eV in CH4 gas (as given by Wang and Chong, 2025); Hf 4f7/2 at 14.2 eV from the Fermi level in hafnium (as given by the X-Ray Data Booklet), with HSE06 made to match r²SCAN on HfCl4 gas instead. ", "known_errors": "Our lab check was on OH, water and small molecules on oxides, half of them on TiO₂. r²SCAN missed 14 measured shifts between two lines of one element in one sample by 0.30 eV on average, or 11% of their mean size (HSE06 by 0.31 eV and PBEsol by 0.29 eV), and by 1.1 at most, and had the right sign in 14 of the 14 of 0.2 eV or more. It missed 4 distances between lines of unlike elements by 0.34 eV on average, or 0.16% (HSE06 by 0.26 eV and PBEsol by 0.53 eV), and by 0.5 at most. That met our own marks. It had no case like this one, with such a species on this sort of substrate, so these values' errors may be larger. A transition metal's own line in a compound is less sure: r²SCAN missed 6 measured shifts of Ti, Cr, Fe and Co between gases by 0.45 eV on average, or 18% (HSE06 by 0.30 eV). The scale of Ga and Hf is set in a metallic crystal, and carries over to other materials less well. On such scales r²SCAN's binding energies of gases were off from measurements by -0.1 to +0.1 eV for Sn, -1.2 to -0.3 eV for Ti, -1.1 to -0.3 eV for Cr, +0.3 to +0.4 eV for Fe and +0.2 to +0.9 eV for Co (at most 0.3%), and no other element was tested. A distance between such a line and another element's has that error too, and shifts between like compounds should be surer. On the molecules by which we chose the PAW files, r²SCAN's shifts differed on average from those of all-electron PySCF, whose whole core relaxes, by 0.04 eV for Ga (2%; 4 molecules; 0.29 eV in the final-state part alone), 0.03 eV for O (2%; 8 molecules; 0.05 eV in the final-state part alone), 0.05 eV for C (1%; 10 molecules; 0.03 eV in the final-state part alone) and 0.04 eV for Hf (2%; 3 molecules; 0.25 eV in the final-state part alone). In tests on a few insulators and semiconductors, a line moved by 0.03 eV on average and 0.16 at most with the holes twice as far apart, at the same coverage (21 holes, in PBEsol); by 0.03 eV on average and 0.10 at most with a thicker slab (9 holes, in PBEsol); by 0.01 eV on average and 0.08 at most with a finer k-mesh (15 holes, in PBEsol); by 0.03 eV on average and 0.13 at most with a cutoff of 600 eV and exact projectors (9 holes, in r²SCAN). Between our thin slabs of one compound, the distance of the substrate's own lines from each other varies by up to about 0.4 eV (0.7 in SrTiO₃). No shift of a surface species from a free molecule was checked against measurements, and such a one also has the error of the face's vacuum level. The lines are for this coverage, and include the field of the species in the other cells. In three PBEsol tests outside metals, a quarter of the coverage moved a line by 0.14 to 0.37 eV, or 14 to 27% of the species' change to the vacuum level. A line also depends on its structure: bonds 0.02 Å shorter moved one molecule's Hf 4f by 0.22 eV.", "substrate": {"about": "Its own lines are of a hole on one atom near the clean slab's middle, which is only 5 Å under its outermost atoms, moved by their initial-state shifts to the mean of that element's atoms there.", "binding_energy_eV": {"Hf 4f7/2": {"r²SCAN": 21.33, "HSE06": 21.31, "PBEsol": 20.97}, "O 1s": {"r²SCAN": 535.2, "HSE06": 535.2, "PBEsol": 535.35}}, "standard_deviation_of_those_atoms'_levels_in_r²SCAN_eV": {"Hf": 0.05, "O": 0.21}, "electronic_permittivity_in_the_slab's_middle_in_r²SCAN": 4.5, "change_of_the_vacuum_level_from_the_clean_face's_in_r²SCAN_eV": -0.44}, "lines": [{"line": "Ga 2p3/2", "atom": "Ga1", "which_is": "Ga in C2H6GaO, bonded to O and C, and to 2 O of the surface", "atoms_like_it_with_itself": 1, "bond_lengths_ang": {"O": [1.91], "C": [1.94], "surface O": [1.83, 1.93]}, "height_over_the_clean_face's_outermost_heavy_atom_ang": 0.8, "binding_energy_eV": {"r²SCAN": 1122.69, "HSE06": 1122.78, "PBEsol": 1122.53}, "shifts": [{"from": "free GaEt3's Ga bonded to 3 C", "eV": {"r²SCAN": -0.07, "HSE06": 0.02, "PBEsol": -0.13}, "initial-state_part_in_r²SCAN_eV": 0.5, "final-state_part_in_r²SCAN_eV": -0.57}], "in_r²SCAN": {"bader_charge_without_and_with_the_hole_e": [1.66, 2.01], "species'_gain_of_bader_electrons_with_the_hole": 0.31, "correction_for_the_hole's_images_already_included_eV": 2.69}}, {"line": "O 1s", "atom": "O2", "which_is": "O in C2H6GaO, bonded to H and Ga, and to Hf of the surface", "atoms_like_it_with_itself": 1, "bond_lengths_ang": {"H": [0.96], "Ga": [1.91], "surface Hf": [2.2]}, "height_over_the_clean_face's_outermost_heavy_atom_ang": 0.6, "binding_energy_eV": {"r²SCAN": 537.18, "HSE06": 537.17, "PBEsol": 537.18}, "shifts": [{"from": "the substrate's own line", "eV": {"r²SCAN": 1.98, "HSE06": 1.98, "PBEsol": 1.83}, "initial-state_part_in_r²SCAN_eV": 0.79, "final-state_part_in_r²SCAN_eV": 1.19}, {"from": "free H2O's O bonded to 2 H", "eV": {"r²SCAN": -2.72, "HSE06": -2.73, "PBEsol": -2.72}, "initial-state_part_in_r²SCAN_eV": 0.42, "final-state_part_in_r²SCAN_eV": -3.14}], "in_r²SCAN": {"bader_charge_without_and_with_the_hole_e": [-1.31, -0.85], "species'_gain_of_bader_electrons_with_the_hole": 0.22, "correction_for_the_hole's_images_already_included_eV": 2.61}}, {"line": "C 1s", "atom": "C3", "which_is": "C in C2H6GaO, bonded to 2 H, C and Ga", "atoms_like_it_with_itself": 1, "bond_lengths_ang": {"H": [1.09, 1.09], "C": [1.53], "Ga": [1.94]}, "height_over_the_clean_face's_outermost_heavy_atom_ang": 2.5, "binding_energy_eV": {"r²SCAN": 289.6, "HSE06": 289.65, "PBEsol": 289.69}, "shifts": [{"from": "free GaEt3's C bonded to 2 H, C and Ga", "eV": {"r²SCAN": 0.12, "HSE06": 0.14, "PBEsol": 0.08}, "initial-state_part_in_r²SCAN_eV": 0.92, "final-state_part_in_r²SCAN_eV": -0.8}], "in_r²SCAN": {"bader_charge_without_and_with_the_hole_e": [-0.32, -1.16], "species'_gain_of_bader_electrons_with_the_hole": 0.18, "correction_for_the_hole's_images_already_included_eV": 2.92}}, {"line": "C 1s", "atom": "C4", "which_is": "C in C2H6GaO, bonded to 3 H and C", "atoms_like_it_with_itself": 1, "bond_lengths_ang": {"H": [1.09, 1.09, 1.09], "C": [1.53]}, "height_over_the_clean_face's_outermost_heavy_atom_ang": 2.7, "binding_energy_eV": {"r²SCAN": 290.15, "HSE06": 290.18, "PBEsol": 290.13}, "shifts": [{"from": "free GaEt3's C bonded to 3 H and C", "eV": {"r²SCAN": -0.17, "HSE06": -0.15, "PBEsol": -0.21}, "initial-state_part_in_r²SCAN_eV": 0.61, "final-state_part_in_r²SCAN_eV": -0.78}], "in_r²SCAN": {"bader_charge_without_and_with_the_hole_e": [0.06, -1.07], "species'_gain_of_bader_electrons_with_the_hole": 0.12, "correction_for_the_hole's_images_already_included_eV": 3.01}}, {"line": "O 1s", "atom": "O5", "which_is": "surface O bonded to H and Hf, and to Ga of the species", "atoms_like_it_with_itself": 1, "bond_lengths_ang": {"H": [0.97], "Hf": [2.2], "species Ga": [1.93]}, "height_over_the_clean_face's_outermost_heavy_atom_ang": 0.1, "binding_energy_eV": {"r²SCAN": 537.36, "HSE06": 537.37, "PBEsol": 537.33}, "shifts": [{"from": "the substrate's own line", "eV": {"r²SCAN": 2.16, "HSE06": 2.17, "PBEsol": 1.98}, "initial-state_part_in_r²SCAN_eV": 1.06, "final-state_part_in_r²SCAN_eV": 1.1}], "in_r²SCAN": {"bader_charge_without_and_with_the_hole_e": [-1.31, -0.82], "correction_for_the_hole's_images_already_included_eV": 2.58}}, {"line": "Hf 4f7/2", "atom": "Hf6", "which_is": "surface Hf bonded to 6 O, and to O of the species", "atoms_like_it_with_itself": 1, "bond_lengths_ang": {"O": [2.07, 2.08, 2.15, 2.16, 2.17, 2.29], "species O": [2.2]}, "height_over_the_clean_face's_outermost_heavy_atom_ang": -1.6, "binding_energy_eV": {"r²SCAN": 21.48, "HSE06": 21.47, "PBEsol": 21.11}, "shifts": [{"from": "the substrate's own line", "eV": {"r²SCAN": 0.15, "HSE06": 0.16, "PBEsol": 0.14}, "initial-state_part_in_r²SCAN_eV": 0.03, "final-state_part_in_r²SCAN_eV": 0.12}], "in_r²SCAN": {"bader_charge_without_and_with_the_hole_e": [2.68, 2.82], "correction_for_the_hole's_images_already_included_eV": 2.35}}, {"line": "O 1s", "atom": "O7", "which_is": "surface O bonded to 2 Hf, and to Ga of the species", "atoms_like_it_with_itself": 1, "bond_lengths_ang": {"Hf": [2.01, 2.15], "species Ga": [1.83]}, "height_over_the_clean_face's_outermost_heavy_atom_ang": -0.7, "binding_energy_eV": {"r²SCAN": 535.14, "HSE06": 535.13, "PBEsol": 535.29}, "shifts": [{"from": "the substrate's own line", "eV": {"r²SCAN": -0.07, "HSE06": -0.07, "PBEsol": -0.06}, "initial-state_part_in_r²SCAN_eV": -0.38, "final-state_part_in_r²SCAN_eV": 0.31}], "in_r²SCAN": {"bader_charge_without_and_with_the_hole_e": [-1.29, -0.77], "correction_for_the_hole's_images_already_included_eV": 2.45}}], "agreement_of_the_functionals": {"shifts_whose_sign_they_agree_on": 5, "shifts_whose_sign_they_disagree_on": 0, "other_shifts_within_0.1_eV_of_zero_in_one_or_more": 3, "their_mean_span": "0.08 eV, or 9% of the shifts' mean size"}, "clean_face's_top_atoms'_binding_energies_in_r²SCAN_eV": ["O bonded to H and Hf, 0.0 Å deep: 535.96", "Hf bonded to 7 O, 1.9 Å deep: 21.28", "Hf bonded to 7 O, 2.2 Å deep: 21.59", "O bonded to H and 2 Hf, 0.6 Å deep: 536.22", "O bonded to 3 Hf, 1.3 Å deep: 534.75", "O bonded to 3 Hf, 1.2 Å deep: 535.15", "Hf bonded to 6 O, 1.9 Å deep: 21.52", "O bonded to 4 Hf, 2.8 Å deep: 535.51", "O bonded to 3 Hf, 2.0 Å deep: 534.75", "O bonded to 3 Hf, 1.7 Å deep: 535.11", "O bonded to 3 Hf, 3.2 Å deep: 535.19"], "structure": {"about": "In Å, with z along the outward normal. The atoms with lines are numbered, and the rest of the species and the slab's nearest atoms follow.", "cell_ang": [[11.87, 0.0, 0.0], [-4.945, 11.033, 0.0], [0.0, 0.0, 25.0]], "atoms": ["Ga1 0.00 0.00 0.00", "O2 -1.88 0.31 -0.21", "C3 0.70 -0.76 1.64", "C4 0.16 -2.18 1.84", "O5 0.95 1.53 -0.68", "Hf6 -2.01 -0.11 -2.37", "O7 -0.24 -0.99 -1.52", "H 0.58 -2.65 2.73", "H -0.92 -2.18 1.94", "H 0.40 -2.83 0.99", "H 1.80 -0.77 1.57", "H 0.45 -0.12 2.49", "H -2.33 1.12 0.03", "H 1.83 1.57 -0.28", "Hf 0.70 -1.90 -3.05", "O -1.03 -1.02 -3.95", "O -0.76 1.51 -2.73", "O -3.81 -0.03 -3.58", "O -2.97 -2.05 -2.15", "Hf 1.22 2.04 -2.80", "O -3.13 1.85 -1.98", "O 3.24 1.68 -2.08", "O -0.52 -3.52 -2.59", "O 1.69 0.09 -3.47", "O 2.53 -1.92 -1.98", "O 0.16 3.87 -2.53", "Hf -5.03 -1.65 -2.74", "H -3.87 5.08 -0.29", "Hf -1.88 3.33 -2.75", "Hf -4.89 1.79 -3.04", "O -4.67 5.12 -0.82"]}, "run_times": ["the ground state of a slab in VASP, in PBEsol and then r²SCAN and then HSE06, with its answer to a field (135 atoms): 3,953 s on 16 vCPUs (AMD EPYC).", "a core hole of a slab in VASP, in PBEsol and then r²SCAN and then HSE06, 7 runs (135 atoms): 1,968 to 2,854 s each on 16 vCPUs (AMD EPYC, Intel Xeon)."]}